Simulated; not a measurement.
{"formula": "CuNb13O33", "space_group": "C2/m", "property": "point defect", "of": {"defect": "W on Nb's site", "site": ["Nb", "4i", 0.0694, 0, 0.7285]}, "method": {"name": "r²SCAN supercell at one k-point, searched from several starting structures in PBEsol, relaxed in VASP, given its energies by single points in our DFT code, corrected for its size, and set against HSE06's band edges", "program": "VASP 6.6.1 for the supercells' structures, with our DFT code for their energies, our DFT code for the band edges and the permittivity, and pydefect 0.10.1 for the correction", "known_error": "Twenty donors' levels were 0.15 eV from measured ones on average, but the seven deeper than 0.1 eV were 0.4 off and the worst 1.4; formation energies were 0.5 eV off for Schottky and Frenkel pairs, nearly all in halides, and a like calculation of neutral oxygen vacancies was 0.8 eV off. All those tests but the oxygen vacancies' had VASP's energies for the supercells, and not our DFT code's. The cells weren't relaxed again in our DFT code, which would usually change the energies only slightly."}, "notes": ["Only the nearest neighbours are listed, so longer bonds may be left out.", "Spin–orbit coupling is left out, though it is strong in the 5d shell of W, so any level or spin that involves that shell is less sure.", "The remaining notes are on the crystal's structure and ground state.", "r²SCAN binds monovalent Cu in oxides too weakly against divalent Cu and the metal, by about 0.1 eV for each Cu atom in our test against measurement. So it makes Cu₂O unstable against CuO and Cu, though the real one is stable.", "r²SCAN puts Cu's and Ag's filled d levels too high, so such a compound's gap is typically 0.8 to 1.5 eV too narrow, and can close."], "caution": "Some of these results are doubtful; see the notes after them.", "structure": {"cell": {"a": 22.619, "b": 3.811, "c": 15.502, "beta": 91.55}, "sites": [["Cu", "2a", 0, 0, 0], ["Nb", "2c", 0, 0, 0.5], ["Nb", "4i", 0.0694, 0, 0.7285], ["Nb", "4i", 0.088, 0, 0.1805], ["Nb", "4i", 0.1389, 0, 0.9665], ["Nb", "4i", 0.156, 0, 0.4082], ["Nb", "4i", 0.2242, 0, 0.6384], ["Nb", "4i", 0.2927, 0, 0.8726], ["O", "2d", 0, 0.5, 0.5], ["O", "4i", 0.0125, 0, 0.2116], ["O", "4i", 0.0345, 0, 0.6198], ["O", "4i", 0.0731, 0, 0.0486], ["O", "4i", 0.0825, 0, 0.4531], ["O", "4i", 0.102, 0, 0.8649], ["O", "4i", 0.129, 0, 0.2896], ["O", "4i", 0.1526, 0, 0.6931], ["O", "4i", 0.1821, 0, 0.113], ["O", "4i", 0.1959, 0, 0.5267], ["O", "4i", 0.2235, 0, 0.9307], ["O", "4i", 0.2512, 0, 0.3624], ["O", "4i", 0.2664, 0, 0.7637], ["O", "4i", 0.3201, 0, 0.5989], ["O", "4i", 0.3456, 0, 0.0028], ["O", "4i", 0.3884, 0, 0.8336], ["O", "4i", 0.4294, 0, 0.2536]], "relaxed_in": "r²SCAN", "starting_structure": "a measured one from the Crystallography Open Database"}, "values": {"host_band_gap_eV": 1.97, "stable_charges": [1, 0], "further_charges_may_be_stable": true, "transition_levels": [{"charges": "+1/0", "above_valence_band_eV": 1.97, "below_conduction_band_eV": 0.0, "kind": "shallow donor"}], "formation_energy_with_fermi_level_at_valence_band_top_eV": {"+1": -1.12, "0": 0.85}, "formation_energy_with_fermi_level_in_mid_gap_eV": -0.13, "growth_for_these_energies": {"favours_the_defect": "most", "chemical_potentials_from_elements_at_0_K_eV": {"W": -4.83, "Nb": -6.26}, "in_equilibrium_with": ["elemental Cu", "solid CuO from the Materials Project", "solid Nb₂O₅ from the Materials Project", "solid Nb₁₂WO₃₃ from the Materials Project"]}}, "ground_state": {"method": "r²SCAN", "program": "our DFT code", "energy_above_hull_meV_per_atom": 3, "magnetic_order": "none"}, "notes_on_the_results": {"notes": ["By its imaginary polar vibration the perfect crystal would distort at 0 K, and these numbers are for the undistorted form.", "Charges from +1 to −1 were calculated, in a supercell of 141 atoms whose images lie 11.4 Å apart. There, at one mean-value k-point, away from Γ, VASP relaxed twelve defect structures with PBEsol, and then, with r²SCAN, the best at each charge that the defect held. A relaxation stops, often at its first step in the second functional, once it is predicted to gain under 4 meV more in the first or 8 meV in the second, and that gain is counted. One that runs out of steps may have up to 50 meV left. The size correction (after Kumagai and Oba) uses a static permittivity taken as 42 to over 200 by axis. In our DFT code's perturbation theory with r²SCAN a polar vibration is imaginary, at 131i cm⁻¹, so the crystal has no static permittivity of its own, and that vibration is taken as real and very soft. Of three sites it is on the one that is lowest at a charge of +1, by 0.54 and 0.65 eV in PBEsol. Its other charges were started only there, and on another site its levels may differ. Of the seven sites that Nb has, only three were calculated.", "Aligned by the mean electrostatic potential, HSE06's valence-band top lies 0.67 eV below r²SCAN's, and its conduction-band bottom 0.26 eV above r²SCAN's, whose gap is 1.04 eV with the supercell's settings. Unless it is said below, a deep level stays put while those edges move, so its depth changes by that edge's shift.", "The formation energies and levels are from single points in our DFT code with r²SCAN, at the same k-point, on the structures that VASP relaxed: the perfect cell's and the defect's at a charge of +1. The elements' energies are our DFT code's too, as the chemical potentials are. The structures, the spins, the orbitals that decide which states count and the band masses are VASP's. So are r²SCAN's own gap and band edges above.", "The level (+1/0) is shallow: no deeper state of its electron was found by a search that began in PBEsol, and a hydrogen-like model with a calculated band mass of 0.83 free-electron masses binds it by under 0.01 eV.", "At a charge of +1, it has 6 O at 1.75 to 2.15 Å, where Nb had 6 O at 1.84 to 2.22 Å.", "These energies put the crystal 3 meV per atom above its competing phases of other formulas, which is within the functional's error, so it is taken as level with them, which narrows the chemical potentials' range or fixes them.", "Where W has a partly filled d or f shell, its levels are less sure, since r²SCAN misplaces such a shell. At a charge of −1 the extra electrons spread widely from each of the search's usual starting structures that settled in PBEsol, whose conduction band lies too low. So four distorted starting structures were relaxed again at a k-point where that band lies 0.26 eV higher. None gave a settled structure with those electrons localised in the gap. A DX centre isn't ruled out.", "O₂ is taken as no richer than at 1000 K and 1 bar, and all else is at 0 K. With the Fermi level less than 1.12 eV above the valence-band top its energy is below zero, so it would form until it had pushed the Fermi level back."]}, "run_times": {"this_property": ["Our DFT code, r²SCAN single point (47 atoms, 20 k-points): 11 s on 16 vCPUs (AMD EPYC).", "Our DFT code, HSE06 single point with band energies (47 atoms, 20 k-points, bands at 3 k-points): 8.5 min on 32 vCPUs (Intel Xeon).", "Our DFT code, r²SCAN single point with band energies (47 atoms, 40 k-points, bands at 4 k-points): 11 s on 16 vCPUs (AMD EPYC).", "Our DFT code, r²SCAN DFPT Γ-point phonons, permittivity and Born charges with their ground state (47 atoms, 40 k-points, further k-points of its own for the field's response): 9.4 min on 16 vCPUs (AMD EPYC).", "pydefect, finite-size charge corrections, 15 runs: 2 to 4 s each on 4 vCPUs (AMD EPYC), summing to 45 s.", "Our DFT code, r²SCAN single point, 2 runs (141 atoms, 1 k-point): 2.0 min and 4.6 min (charged cell) on 4 vCPUs (Intel Xeon).", "Its runs, timed or not, include those on the perfect crystal, and any on an element, but not those behind its hull of competing phases."]}}